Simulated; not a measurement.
{"formula": "BaSr3Pd2O4F4", "space_group": "P4mm", "property": "relaxed structure and formation energy", "method": {"name": "r²SCAN", "program": "dft", "known_error": "On oxides and halides in our tests, it missed measured formation enthalpies by 0.07 eV per atom and volumes by 1% on average. Its competing phases and elements may have used any of our builds. Put on one zero, their energies agreed within 0.13 meV per atom in nine of ten, but about one magnetic run in fifty ended in another state."}, "notes": ["A learned potential took the relaxation's first steps, and DFT finished it. No distortion of lower symmetry was looked for, except any that an order of spins or orbitals brings, so the crystal may be unstable against one.", "The hull is built from a list of measured and predicted phases of these elements, in the same method. Most of those were relaxed by a learned potential and then loosely by DFT, which in a few left the potential's cell as it was.", "In our tests the cohesive energies of 22 transition metals missed by 0.4 eV per atom on average, and a compound carries its elements' errors in proportion.", "The states at the Fermi level are averaged over about 0.1 eV.", "A label such as Sr1 counts that element's sites, in the structure's order.", "Our list of phases has no other structure of this formula, so none was compared.", "The relaxed crystal is itself among the listed phases, one from the Materials Project.", "Without a U, r²SCAN can turn an insulating oxide or halide with moments into a metal.", "r²SCAN can give a metal moments that are too large, or that the real one lacks, and can choose the wrong order."], "caution": "Some of these results are doubtful; see the notes after them.", "structure": {"cell": {"a": 4.071, "c": 13.107}, "sites": [["Ba", "1a", 0, 0, 0], ["Sr", "1a", 0, 0, 0.2789], ["Sr", "1b", 0.5, 0.5, 0.4983], ["Sr", "1b", 0.5, 0.5, 0.7647], ["Pd", "1a", 0, 0, 0.6264], ["Pd", "1b", 0.5, 0.5, 0.1349], ["O", "2c", 0.5, 0, 0.1524], ["O", "2c", 0.5, 0, 0.6334], ["F", "2c", 0.5, 0, 0.3903], ["F", "2c", 0.5, 0, 0.8739]], "relaxed_in": "r²SCAN", "before_relaxation": {"source": "a calculated one from the Alexandria database", "space_group": "P4mm", "cell": {"a": 4.126, "c": 13.28}, "sites": [["Ba", "1a", 0, 0, 0], ["Sr", "1a", 0, 0, 0.2792], ["Sr", "1b", 0.5, 0.5, 0.4984], ["Sr", "1b", 0.5, 0.5, 0.7656], ["Pd", "1a", 0, 0, 0.6319], ["Pd", "1b", 0.5, 0.5, 0.1328], ["O", "2c", 0.5, 0, 0.1538], ["O", "2c", 0.5, 0, 0.6327], ["F", "2c", 0.5, 0, 0.3909], ["F", "2c", 0.5, 0, 0.874]]}}, "values": {"formation_energy_eV_per_atom": -2.824, "energy_above_hull_meV_per_atom": 63, "cohesive_energy_eV_per_atom": 5.0, "band_gap_eV": 0.0, "states_at_fermi_level_per_eV_per_atom": 0.22, "unenhanced_sommerfeld_coefficient_mJ_per_K2_per_mol_of_atoms": 0.53, "density_g_per_cm3": 5.76, "volume_Å3_per_atom": 15.52, "magnetic_order": "ferromagnetic", "kind_of_order_is_decided_in_this_method": false, "net_moment_μB_per_formula_unit": 0.15, "dimensions_of_bonding": 3, "is_polar": true, "nearest_neighbours_Å": {"Pd–O": 2.04, "Sr–F": 2.48, "Ba–F": 2.62}, "neighbours": {"Ba": "4 F at 2.62 Å and 4 O at 2.85 Å [distorted BaF₄O₄ cube]", "Sr1 and Sr3": "4 F at 2.49 to 2.51 Å and 4 O at 2.63 to 2.67 Å [SrF₄O₄ cube]", "Sr2": "4 F at 2.48 Å and 4 O at 2.70 Å [SrF₄O₄ cube]", "Pd1 and Pd2": "4 O at 2.04 to 2.05 Å [PdO₄ square]", "O1": "2 Pd at 2.05 Å (167° apart), 2 Sr at 2.63 Å and 2 Ba at 2.85 Å", "O2": "2 Pd at 2.04 Å (175° apart) and 4 Sr (2 at 2.67 and 2 at 2.70 Å)", "F1": "4 Sr (2 at 2.48 and 2 at 2.51 Å)", "F2": "2 Sr at 2.49 Å and 2 Ba at 2.62 Å"}, "shortest_distances_of_other_pairs_Å": {"Sr–Pd": 3.33, "Ba–Pd": 3.38, "Sr–Sr": 3.49, "Ba–Sr": 3.66}, "lowest_mixture_of_other_formulas": [{"formula": "Sr2PdO3", "space_group": "Immm", "share_of_atoms": 0.343, "formation_energy_eV_per_atom": -2.283, "structure_is_from": "the Materials Project"}, {"formula": "SrPd3O4", "space_group": "Pm-3n", "share_of_atoms": 0.229, "formation_energy_eV_per_atom": -1.309, "structure_is_from": "the Materials Project"}, {"formula": "BaF2", "space_group": "Fm-3m", "share_of_atoms": 0.214, "formation_energy_eV_per_atom": -4.183, "structure_is_from": "the Materials Project"}, {"formula": "SrF2", "space_group": "Fm-3m", "share_of_atoms": 0.214, "formation_energy_eV_per_atom": -4.24, "structure_is_from": "the Materials Project"}], "energy_above_that_mixture_meV_per_atom": 63}, "notes_on_the_results": {"notes": ["Through its 4 O and 4 F, Ba shares a face with 1 Sr, edges with 4 Ba, 4 Sr and 4 Pd, and corners with 4 Sr. Through its 4 O and 4 F, Sr1 shares a face with 1 Ba, edges with 8 Sr and 4 Pd, and corners with 4 Ba. Through its 4 O and 4 F, Sr2 shares a face with 1 Sr, edges with 8 Sr and 4 Pd, and corners with 4 Sr. Through its 4 O and 4 F, Sr3 shares a face with 1 Sr, edges with 4 Ba, 4 Sr and 4 Pd, and corners with 4 Sr. Through its 4 O, Pd1 shares edges with 8 Sr, and corners with 4 Pd (Pd–O–Pd 175°). Through its 4 O, Pd2 shares edges with 4 Ba and 4 Sr, and corners with 4 Pd (Pd–O–Pd 167°).", "The formation energy is relative to bcc Ba, fcc Sr (ferromagnetic in r²SCAN, unlike the real metal; the moments lower that metal by about 8 meV per Sr atom), fcc Pd (ferromagnetic in r²SCAN, unlike the real metal; the moments lower that metal by about 10 meV per Pd atom), O₂ molecules and F₂ molecules.", "The magnetic order is undecided, since the lowest states are too close to rank with confidence."]}, "run_times": {"relaxation_and_ground_state": ["The learned potential PET-MAD, first guess at the structure, which DFT may not use (14 atoms): 12 s on 4 vCPUs (Intel Xeon).", "r²SCAN single point, 5 runs (14 atoms): from 16 s (128 k-points, light settings) to 33 s (392 k-points) on 4 vCPUs (AMD EPYC), summing to 2.0 min.", "r²SCAN single point, 5 runs (spin-polarised): from 14 s to 24 s (both of those: 28 atoms, 64 k-points, light settings) on 16 vCPUs (AMD EPYC), summing to 93 s.", "r²SCAN relaxation (14 atoms, 243 k-points, spin-polarised, 9 steps): 37 s on 16 vCPUs (AMD EPYC).", "r²SCAN single point with band energies (14 atoms, 392 k-points, bands at 123 k-points, spin-polarised): 38 s on 16 vCPUs (AMD EPYC).", "Together these used 53 vCPU-minutes."]}}